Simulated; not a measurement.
{"formula": "Fr3(SO4)2", "space_group": "C2/m", "property": "relaxed structure and formation energy", "method": {"name": "r²SCAN", "program": "dft", "known_error": "On oxides and halides in our tests, it missed measured formation enthalpies by 0.07 eV per atom and volumes by 1% on average."}, "notes": ["A learned potential took the relaxation's first steps, and DFT finished it. No distortion of lower symmetry was looked for, except any that an order of spins or orbitals brings, so the crystal may be unstable against one.", "The values with spin–orbit coupling rest on a further run, with no atom moved and the spins started along c. All the others leave it out.", "The hull is built from a list of measured and predicted phases of these elements, in the same method. Most of those were relaxed by a learned potential and then loosely by DFT, which in a few left the potential's cell as it was.", "A label such as Fr1 counts that element's sites, in the structure's order.", "Nearly all the compounds of Fr from which the hull is built are copies of like elements' compounds, so a missing competing phase is likelier than usual.", "Francium has no stable isotope, so this crystal is radioactive.", "By the formula's charges, its anions' p bands have holes, which r²SCAN tends to spread too far. A real crystal would probably trap those, on single anions or between two, and so have a wider gap.", "r²SCAN can choose the wrong magnetic order, or give one to a crystal that really has none."], "caution": "Some of these results are doubtful; see the notes after them.", "values": {"formation_energy_eV_per_atom": -1.773, "energy_above_hull_meV_per_atom": 51, "band_gap_eV": 0.26, "gap_is_direct": true, "least_direct_gap_eV": 0.26, "density_g_per_cm3": 5.24, "volume_Å3_per_atom": 20.98, "magnetic_order": "ferromagnetic", "kind_of_order_is_decided_in_this_method": false, "net_moment_μB_per_formula_unit": 1.0, "formation_energy_with_spin_orbit_eV_per_atom": -1.773, "band_gap_with_spin_orbit_eV": 0.25, "dimensions_of_bonding": 3, "is_polar": false, "nearest_neighbours_Å": {"S–O": 1.47, "Fr–O": 3.2}, "neighbours": {"Fr1": "10 O (4 at 3.20, 2 at 3.23 and 4 at 3.41 Å)", "Fr2": "10 O (9 at 3.23 to 3.29 and 1 at 4.02 Å) [1 more O at 4.25 Å]", "S": "4 O (2 at 1.47, 1 at 1.48 and 1 at 1.50 Å)", "O1": "1 S at 1.48 Å and 4 Fr (1 at 3.23, 2 at 3.27 and 1 at 4.02 Å)", "O2": "1 S at 1.50 Å and 3 Fr (1 at 3.23 and 2 at 3.41 Å)", "O3": "1 S at 1.47 Å and 4 Fr at 3.20 to 3.29 Å"}, "shortest_distances_of_other_pairs_Å": {"Fr–S": 3.76}, "lowest_mixture_of_other_formulas": [{"formula": "Fr2SO4", "space_group": "Pnma", "share_of_atoms": 0.538, "formation_energy_eV_per_atom": -1.989, "structure_is_by_analogy": true}, {"formula": "Fr2S2O7", "space_group": "P-1", "share_of_atoms": 0.423, "formation_energy_eV_per_atom": -1.777, "structure_is_by_analogy": true}, {"formula": "O2", "space_group": "C2/m", "share_of_atoms": 0.038, "formation_energy_eV_per_atom": -0.028, "structure_is_from": "the Materials Project"}], "energy_above_that_mixture_meV_per_atom": 51}, "structure": {"cell": {"a": 11.304, "b": 6.179, "c": 8.709, "beta": 116.24}, "sites": [["Fr", "2a", 0, 0, 0], ["Fr", "4i", 0.2004, 0, 0.6323], ["S", "4i", 0.4344, 0, 0.2301], ["O", "4i", 0.3123, 0, 0.2542], ["O", "4i", 0.388, 0, 0.04], ["O", "8j", -0.0126, 0.3035, 0.6955]], "relaxed_in": "r²SCAN", "before_relaxation": {"source": "a guess, made by putting other elements into another crystal's structure, with its cell estimated from like compounds, by learned potentials and a fit to DFT's volumes", "space_group": "C2/m", "cell": {"a": 10.78, "b": 6.258, "c": 8.465, "beta": 113.61}, "sites": [["Fr", "2a", 0, 0, 0], ["Fr", "4i", 0.2049, 0, 0.6187], ["S", "4i", 0.4133, 0, 0.2311], ["O", "4i", 0.3003, 0, 0.2931], ["O", "4i", 0.3528, 0, 0.0372], ["O", "8j", 0.0009, 0.3035, 0.7044]]}}, "notes_on_the_results": {"notes": ["The crystal's relaxation moved far from the starting structure.", "The formation energy is relative to bcc Fr (a calculated form, as the solid has never been made), orthorhombic S₈ and O₂ molecules.", "Another structure of this formula, one built by analogy with a form of Rb₃S₂O₈, in space group C2/c, is level with the crystal, and has nearly the same volume.", "The magnetic order is undecided, since the lowest states are too close to rank with confidence.", "The band gap is direct, at a point near k = (0.33, 0.02, 0). Both edges of the gap belong to the minority spin. The conduction bands are as low at Γ, to within 0.01 eV. Here k is in the reciprocal axes of the conventional cell.", "Spin–orbit coupling changes the gap by at most a third, and on average narrows the direct gaps by under a third of the least one, so the bands are taken not to be inverted by it."]}, "run_times": {"relaxation_and_ground_state": ["The learned potential PET-MAD, first guess at the structure, which DFT may not use (13 atoms): 19 s on 4 vCPUs (Intel Xeon).", "r²SCAN single point, 5 runs (13 atoms): from 27 s (72 k-points, light settings) to 2.2 min (72 k-points, spin-polarised, light settings) on 4 vCPUs (Intel Xeon), summing to 5.4 min.", "r²SCAN single point, 18 runs (spin-polarised): from 10 s (13 atoms, 96 k-points, light settings) to 1.8 min (26 atoms, 192 k-points) on 16 vCPUs, summing to 11 min.", "r²SCAN relaxation, unconverged (13 atoms, 144 k-points, spin-polarised, 30 steps): 8.6 min on 16 vCPUs (Intel Xeon).", "r²SCAN relaxation, 8 runs (spin-polarised): from 25 s (13 atoms, 144 k-points, 2 steps) to 18 min (52 atoms, 36 k-points, 22 steps) on 16 vCPUs, summing to 80 min.", "r²SCAN single point with band energies, 3 runs (13 atoms, spin-polarised): from 21 s (48 k-points, bands at 17 k-points) to 1.8 min (384 k-points, bands at 159 k-points) on 16 vCPUs (Intel Xeon), summing to 3.7 min.", "r²SCAN+SOC single point with band energies, 2 runs (13 atoms, 48 k-points): 1.8 min (bands at 17 k-points) and 3.5 min (with a search for the band edges over many further k-points) on 16 vCPUs.", "Together these used 29 vCPU-hours."]}}